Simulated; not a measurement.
{"formula": "NaPd3O4", "space_group": "Pm-3n", "property": "optical response and colour of a metal", "method": {"name": "r²SCAN", "program": "dft", "known_error": "In our tests on 21 metals, its reflectance near 633 nm missed the measured one by 4 percentage points in the median, but by 19 to 28 in copper, TiN and AuAl₂, and in an earlier test by 38 in VN."}, "notes": ["The spectrum is that of independent particles, without local fields or spin–orbit coupling. The free electrons' damping isn't calculated, but taken as 0.1 eV. The transitions between bands are smeared by 0.1 eV, and their lifetimes, which would smooth peaks and dips, are left out.", "A reflectance is a flat surface's at normal incidence, and the colour is that of its mirror reflection in daylight. They and ε are means over polarisations. The film is free-standing and has that mean ε, and the sunlight is AM1.5G. The sphere is far smaller than the wavelength, and a value for a range is a mean over photon energy. The dip is the lowest clear local minimum from 390 to 750 nm, and its place is only rough.", "The lowest plasmon is taken as the first energy at which ε₁ rises through zero with an ε₂ under 2, or under 5 if that zero is sharp."], "structure": {"cell": {"a": 5.666}, "sites": [["Na", "2a", 0, 0, 0], ["Pd", "6c", 0.25, 0, 0.5], ["O", "8e", 0.25, 0.25, 0.25]], "relaxed_in": "r²SCAN", "starting_structure": "a calculated one from the Materials Project"}, "values": {"unscreened_plasma_energy_of_free_electrons_eV": 2.9, "lowest_plasmon_eV": null, "interband_onset_eV": null, "reflectance_percent": {"450 nm": 34, "550 nm": 42, "633 nm": 37, "650 nm": 37}, "permittivity_at_633_nm": {"ε1": 5.7, "ε2": 10}, "dip_in_reflectance": {"wavelength_nm": 460, "reflectance_percent": 34}, "interband_ε2": {"0.5 eV": 30, "0.75 eV": 20, "1 eV": 8.2, "1.25 eV": 4.7, "1.5 eV": 8.6, "2 eV": 11, "3 eV": 9.3, "5 eV": 3.8}, "colour_CIELAB": {"L*": 69, "a*": -4, "b*": 5, "C*": 6}, "sunlight_absorbed_by_an_opaque_piece_percent": 58, "daylight_through_a_10_nm_film_percent": 37, "absorption_of_a_small_sphere_in_water_um2_per_um3": {"400 to 700 nm": 18, "700 to 1350 nm": 9.6}, "mean_interband_ε2_from_800_to_2500_nm": 13}, "ground_state": {"method": "r²SCAN", "program": "dft", "energy_above_hull_meV_per_atom": 0, "magnetic_order": "none"}, "notes_on_the_results": {"notes": ["The mean ε₁ first rises through zero at 1.16 eV, but with an ε₂ of 5.5 that is too damped to count as a plasmon. The mean ε has no plasmon up to 24 eV.", "Up to 8 eV, the mean ε₂ of the transitions between bands has local peaks of 12 at 2.2 eV and 5.1 at 6.4 eV. It is already over 1 at 0.3 eV, the lowest energy that is looked at, so no onset is given.", "Between 0.5 and 5 eV, a small sphere of it in water absorbs with its most prominent peak at 4.52 eV, where its cross-section for each volume is 75 μm² per μm³ and ε is −0.51 + 4.3i. The sphere's plasmon needs ε₁ near −3.5 and a small ε₂."]}, "run_times": {"this_property": ["r²SCAN single point with independent-particle optics (16 atoms, 500 k-points, 90 empty bands): 10 min on 4 vCPUs (AMD EPYC)."]}}